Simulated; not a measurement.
{"formula": "Mg2Au3Bi", "space_group": "P4/mmm", "property": "relaxed structure and formation energy", "method": {"name": "r²SCAN", "program": "dft", "known_error": "On alloys and other crystals with few anions or none in our tests, it missed measured formation enthalpies by 0.05 eV per atom and volumes by 1.5% on average. Its competing phases and elements may have used any of our builds. Put on one zero, their energies agreed within 0.13 meV per atom in nine of ten, but about one magnetic run in fifty ended in another state."}, "notes": ["A learned potential took the relaxation's first steps, and DFT finished it. No distortion of lower symmetry was looked for, except any that an order of spins or orbitals brings, so the crystal may be unstable against one.", "The hull is built from a list of measured and predicted phases of these elements, in the same method. Most of those were relaxed by a learned potential and then loosely by DFT, which in a few left the potential's cell as it was.", "In our tests the cohesive energies of 22 transition metals missed by 0.4 eV per atom on average, and a compound carries its elements' errors in proportion.", "The states at the Fermi level are averaged over about 0.1 eV.", "A label such as Au1 counts that element's sites, in the structure's order.", "The formation energy is relative to hcp Mg, fcc Au and rhombohedral Bi.", "Our list of phases has no other structure of this formula, so none was compared."], "structure": {"cell": {"a": 3.383, "c": 10.356}, "sites": [["Mg", "2g", 0, 0, 0.1523], ["Au", "1c", 0.5, 0.5, 0], ["Au", "2h", 0.5, 0.5, 0.2902], ["Bi", "1b", 0, 0, 0.5]], "relaxed_in": "r²SCAN", "before_relaxation": {"source": "a calculated one from the Alexandria database", "space_group": "P4/mmm", "cell": {"a": 3.397, "c": 10.522}, "sites": [["Mg", "2g", 0, 0, 0.1531], ["Au", "1c", 0.5, 0.5, 0], ["Au", "2h", 0.5, 0.5, 0.2924], ["Bi", "1b", 0, 0, 0.5]]}}, "values": {"formation_energy_eV_per_atom": -0.363, "energy_above_hull_meV_per_atom": 81, "cohesive_energy_eV_per_atom": 3.03, "band_gap_eV": 0.0, "states_at_fermi_level_per_eV_per_atom": 0.35, "unenhanced_sommerfeld_coefficient_mJ_per_K2_per_mol_of_atoms": 0.82, "density_g_per_cm3": 11.89, "volume_Å3_per_atom": 19.75, "magnetic_order": "none", "formation_energy_with_spin_orbit_eV_per_atom": -0.343, "band_gap_with_spin_orbit_eV": 0.0, "states_at_fermi_level_with_spin_orbit_per_eV_per_atom": 0.37, "dimensions_of_bonding": 3, "is_polar": false, "nearest_neighbours_Å": {"Mg–Au": 2.79, "Au–Bi": 3.23}, "neighbours": {"Mg": "8 Au (4 at 2.79 and 4 at 2.87 Å), 5 Mg (1 at 3.15 and 4 at 3.38 Å) and 1 Bi at 3.60 Å", "Au1": "8 Mg at 2.87 Å and 6 Au (2 at 3.01 and 4 at 3.38 Å)", "Au2": "4 Mg at 2.79 Å, 5 Au (1 at 3.01 and 4 at 3.38 Å) and 4 Bi at 3.23 Å", "Bi": "8 Au at 3.23 Å, 4 Bi at 3.38 Å and 2 Mg at 3.60 Å"}, "lowest_mixture_of_other_formulas": [{"formula": "Mg2Au3", "space_group": "I4/mmm", "share_of_atoms": 0.833, "formation_energy_eV_per_atom": -0.533, "structure_is_from": "Alexandria"}, {"formula": "Bi", "share_of_atoms": 0.167}], "energy_above_that_mixture_meV_per_atom": 81}, "notes_on_the_results": {"notes": ["The values with spin–orbit coupling rest on a further run, with no atom moved. All the others leave it out. In our tests on four compounds of Pb, formation energies lay 0.12 eV per atom below measured enthalpies on average without the coupling, and 0.03 below with it. The coupling's change in the states at the Fermi level is only rough, above all near a band's edge, since its tetrahedra aren't corrected for the bands' curvature.", "No lower state came from starting with parallel or opposed spins."]}, "run_times": {"relaxation_and_ground_state": ["The learned potential PET-MAD, first guess at the structure, which DFT may not use (6 atoms): 14 s on 4 vCPUs (AMD EPYC).", "r²SCAN single point, 10 runs: from 7 s (6 atoms, 256 k-points, light settings) to 25 s (12 atoms, 128 k-points, spin-polarised, light settings) on 4 vCPUs (AMD EPYC), summing to 2.4 min.", "r²SCAN relaxation (6 atoms, 324 k-points, 5 steps): 12 s on 4 vCPUs (AMD EPYC).", "r²SCAN relaxation (6 atoms, 726 k-points, 6 steps): 10 s on 16 vCPUs (AMD EPYC).", "r²SCAN single point with band energies (6 atoms, 384 k-points, bands at 196 k-points): 12 s on 4 vCPUs (AMD EPYC).", "r²SCAN single point with density of states (6 atoms, 144 k-points, 1,152-point k-mesh for the density of states): 14 s on 4 vCPUs (AMD EPYC).", "r²SCAN+SOC single point with density of states (6 atoms, 144 k-points, 1,152-point k-mesh for the density of states): 14 s on 16 vCPUs (AMD EPYC).", "Together these used 19 vCPU-minutes."]}}